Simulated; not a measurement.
{"formula": "Ag3ScF7", "space_group": "Cm", "property": "magnetic moments under pressure", "method": {"name": "r²SCAN, from cells of slightly less and more volume with the shape and atoms relaxed, at 0 K", "program": "dft", "known_error": "In our tests of r²SCAN on three strongly magnetic metals, the net moment's fall with pressure was within 12% of the measured one in two of them, but three times too small in YFe₂, and in 29 crystals whose d ln m/d ln V was 1 or more, another meta-GGA found no magnetic order in half, and typically differed by a factor of two in the rest."}, "notes": ["The remaining notes are on the crystal's structure and ground state.", "Without a U, r²SCAN can turn an insulating oxide or halide with moments into a metal.", "r²SCAN can give a metal moments that are too large, or that the real one lacks, and can choose the wrong order."], "caution": "Some of these results are doubtful; see the notes after them.", "values": {"log_moment_slope_with_log_volume": 0.01, "hydrostatic_bulk_modulus_GPa": 59.8}, "structure": {"cell": {"a": 7.903, "b": 7.439, "c": 6.262, "beta": 122.88}, "sites": [["Ag", "2a", 0, 0, 0], ["Ag", "4b", 0.0077, 0.2651, 0.4814], ["Sc", "2a", 0.4548, 0, 0.9494], ["F", "2a", 0.1339, 0, 0.6947], ["F", "2a", 0.338, 0, 0.1931], ["F", "2a", 0.6752, 0, 0.8739], ["F", "4b", 0.1223, 0.3058, 0.2192], ["F", "4b", 0.3821, 0.2293, 0.7287]], "relaxed_in": "r²SCAN", "starting_structure": "a calculated one from the Alexandria database"}, "ground_state": {"method": "r²SCAN", "program": "dft", "energy_above_hull_meV_per_atom": 43, "magnetic_order": "ferromagnetic", "kind_of_order_is_decided_in_this_method": false}, "notes_on_the_results": {"notes": ["With 2% less and more volume (steps of 0.02 in ln V), and the shape and atoms relaxed, in the same magnetic order, the pressure changes by +1.21 and −1.18 GPa, which is a bulk modulus of 59.8 GPa. Each 1% of volume changes a by 0.32%, b by 0.24% and c by 0.52%, and the angles too.", "The integral of the spin density's size, which is 0.10 μB per atom, changes by −0.06% when squeezed and by −0.01% when stretched, so d ln m/d ln V is 0.01. The net moment doesn't change.", "Its elastic constants didn't settle whether the structure is mechanically stable, and these results are for it with its symmetry kept.", "The remaining notes are on the crystal's structure and ground state.", "Started from a learned potential's guess instead, DFT relaxes the crystal into another form, with space group Cm and 13.94 Å³ per atom, which is 4 meV per atom lower.", "The magnetic order is undecided, since the lowest states are too close to rank with confidence.", "The ground state's Fermi level lies about 0.1 eV below a gap of about 2.4 eV, with 1 hole between them for every 11 atoms."]}, "run_times": {"this_property": ["r²SCAN relaxation in a fixed cell, 9 runs (11 atoms, 567 k-points, spin-polarised): from 52 s (2 steps) to 2.0 min (5 steps) on 16 vCPUs (AMD EPYC), summing to 13 min."]}}